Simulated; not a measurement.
{"formula": "Li3AlF6", "space_group": "Pna2_1", "property": "point defect", "of": {"defect": "O on F's site", "site": ["F", "4a", 0.0127, 0.4101, 0.6645]}, "method": {"name": "HSE06 supercell at one k-point, with the atoms held where r²SCAN left them after a search in PBEsol, and corrected for its size", "program": "VASP 6.6.1, with our DFT code for the band gap and the permittivities, and pydefect 0.10.1 for the correction"}, "notes": ["Each charge's spin was chosen at a k-point that splits degenerate levels, and in PBEsol unless another came close there, so a higher one may be the true one. Only the nearest neighbours are listed, so longer bonds may be left out.", "The remaining notes are on the crystal's structure and ground state.", "The gap of a halide in r²SCAN is typically 25 to 35% too narrow, by our tests."], "caution": "Some of these results are doubtful; see the notes after them.", "structure": {"cell": {"a": 9.433, "b": 8.188, "c": 4.853}, "sites": [["Li", "4a", 0.1041, 0.0474, 0], ["Li", "4a", 0.1253, 0.6452, 0.4892], ["Li", "4a", 0.1464, 0.4517, 0.994], ["Al", "4a", 0.1285, 0.2597, 0.496], ["F", "4a", 0.0127, 0.4101, 0.6645], ["F", "4a", 0.0241, 0.257, 0.1847], ["F", "4a", 0.0279, 0.0971, 0.6445], ["F", "4a", 0.2255, 0.4334, 0.356], ["F", "4a", 0.237, 0.2659, 0.8009], ["F", "4a", 0.2458, 0.1173, 0.3221]], "relaxed_in": "r²SCAN", "starting_structure": "a calculated one from the Materials Project"}, "values": {"host_band_gap_eV": 10.7, "stable_charges": [1, 0, -1], "transition_levels": [{"charges": "+1/0", "above_valence_band_eV": 1.97, "below_conduction_band_eV": 8.73}, {"charges": "0/-1", "above_valence_band_eV": 4.46, "below_conduction_band_eV": 6.24}]}, "ground_state": {"method": "r²SCAN", "program": "our DFT code", "energy_above_hull_meV_per_atom": 0, "magnetic_order": "none"}, "notes_on_the_results": {"notes": ["Charges from +1 to −1 were calculated, in a supercell of 80 atoms whose images lie 9.5 Å apart. There, at one mean-value k-point, away from Γ, VASP relaxed 13 defect structures with PBEsol, and then, with r²SCAN, the best at each charge that the defect held. A relaxation stops, often at its first step in the second functional, once it is predicted to gain under 4 meV more in the first or 8 meV in the second, and that gain is counted. One that runs out of steps may have up to 50 meV left. The size correction (after Kumagai and Oba) uses a static permittivity of 6.8 to 7.7 by axis. Of three sites it is on the one that is lowest at a charge of −1, by 0.17 and 0.33 eV in PBEsol. Its other charges were started only there, and on another site its levels may differ. Of the six sites that F has, only three were calculated.", "VASP then ran HSE06 on three of the defect's structures and on the perfect cell, with the atoms held. Those are the states that were stable in r²SCAN or might become so, and the hybrid hasn't tested any other charge. The valence-band top is the perfect cell's highest level, moved by r²SCAN's step from its k-point to the true top, and the gap of 10.7 eV is HSE06's by our DFT code.", "As the Fermi level rises through the gap, the defect's charge goes from +1 to 0, then −1. (+1/0) lies 1.97 eV above the valence-band top and 8.73 eV below the conduction-band bottom. (0/−1) lies 4.46 eV above the valence-band top and 6.24 eV below the conduction-band bottom.", "Counting from the valence-band top, the study from r²SCAN's energies, in the same gap, has (+1/0) at 2.01 eV; (0/−1) at 4.49 eV.", "At a charge of −1, it has 1 Al at 1.76 Å and 4 Li at 1.88 to 1.97 Å, where F had 1 Al at 1.84 Å and 3 Li at 2.05 to 2.09 Å. At a charge of 0, with one unpaired electron and 91% of the atoms' spin on one O, it has 1 Al at 1.85 Å and 3 Li at 2.02 to 2.12 Å, where F had 1 Al at 1.84 Å and 3 Li at 2.05 to 2.09 Å. At a charge of +1, with two unpaired electrons and 85% of the atoms' spin on one O, it has 1 Al at 1.99 Å, 1 F at 2.23 Å and 2 Li at 2.24 to 2.35 Å, where F had 1 Al at 1.84 Å and 3 Li at 2.05 to 2.09 Å (of which 1 Li is now 2.55 Å away), and lies 0.4 Å off the site.", "In the study in r²SCAN, the last hole at a charge of +1 is bound hardly more deeply, if at all, than one that traps itself in the perfect crystal, which gains 2.03 eV with its self-interaction avoided. So it may belong or pass to the host, and that charge may not be stable. HSE06 often makes so wide a gap too narrow, by a few tenths of an eV or, in the widest, by over 2 eV, so levels may lie further from one edge or both than is given, and one just inside the true gap may be missed.", "Another form of this crystal is 2 meV per atom lower, so this one may be unstable to a distortion that this supercell can't hold."], "on_the_method": {"known_error": "Only two deep acceptors' levels were checked, which were 0.06 and 0.13 eV deeper than measured."}}, "run_times": {"this_property": ["Our DFT code, r²SCAN single point (40 atoms, 45 k-points): 24 s on 4 vCPUs (Intel Xeon).", "Our DFT code, HSE06 single point (40 atoms, 16 k-points): 1.8 min on 16 vCPUs (AMD EPYC).", "Our DFT code, r²SCAN single point with band energies (40 atoms, 54 k-points, bands at 4 k-points): 10 s on 16 vCPUs (AMD EPYC).", "Our DFT code, r²SCAN DFPT Γ-point phonons, permittivity and Born charges with their ground state (40 atoms, 45 k-points, further k-points of its own for the field's response): 2.6 min on 16 vCPUs (AMD EPYC).", "pydefect, finite-size charge corrections, 14 runs: 2 to 4 s each on 4 vCPUs, summing to 31 s.", "Its runs, timed or not, include those on the perfect crystal, and the semilocal search for the defect's structures."]}}